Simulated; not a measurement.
{"formula": "NiRuGaAl", "space_group": "F-43m", "property": "optical response and colour of a metal", "method": {"name": "r²SCAN", "program": "dft", "known_error": "In our tests on 21 metals, its reflectance near 633 nm missed the measured one by 4 percentage points in the median, but by 19 to 28 in copper, TiN and AuAl₂, and in an earlier test by 38 in VN."}, "notes": ["The spectrum is that of independent particles, without local fields or spin–orbit coupling. The free electrons' damping isn't calculated, but taken as 0.1 eV. The transitions between bands are smeared by 0.1 eV, and their lifetimes, which would smooth peaks and dips, are left out.", "A reflectance is a flat surface's at normal incidence, and the colour is that of its mirror reflection in daylight. They and ε are means over polarisations. The film is free-standing and has that mean ε, and the sunlight is AM1.5G. The sphere is far smaller than the wavelength, and a value for a range is a mean over photon energy.", "The lowest plasmon is taken as the first energy at which ε₁ rises through zero with an ε₂ under 2, or under 5 if that zero is sharp. The strongest peak of energy loss can lie far higher. Over 8 eV ε₁ often grazes zero, so the plasmon can be many eV wide, and another zero could have counted. Its energy hasn't been tested against measurement."], "caution": "The crystal's structure or ground state is in some doubt; see the notes after the results.", "values": {"unscreened_plasma_energy_of_free_electrons_eV": 4.94, "lowest_plasmon_eV": 19.97, "interband_onset_eV": null, "reflectance_percent": {"450 nm": 43, "550 nm": 49, "633 nm": 49, "650 nm": 49}, "permittivity_at_633_nm": {"ε1": 1.6, "ε2": 17}, "interband_ε2": {"0.5 eV": 44, "0.75 eV": 31, "1 eV": 24, "1.25 eV": 21, "1.5 eV": 18, "2 eV": 17, "3 eV": 12, "5 eV": 6.4}, "colour_CIELAB": {"L*": 75, "a*": -2, "b*": 7, "C*": 7}, "sunlight_absorbed_by_an_opaque_piece_percent": 45, "daylight_through_a_10_nm_film_percent": 29, "absorption_of_a_small_sphere_in_water_um2_per_um3": {"400 to 700 nm": 17, "700 to 1350 nm": 7.1}, "mean_interband_ε2_from_800_to_2500_nm": 26}, "structure": {"cell": {"a": 5.867}, "sites": [["Ni", "4a", 0, 0, 0], ["Ru", "4b", 0.5, 0.5, 0.5], ["Ga", "4c", 0.25, 0.25, 0.25], ["Al", "4d", 0.75, 0.75, 0.75]], "relaxed_in": "r²SCAN", "starting_structure": "a calculated one from the Alexandria database"}, "ground_state": {"method": "r²SCAN", "program": "dft", "energy_above_hull_meV_per_atom": 56, "magnetic_order": "none"}, "notes_on_the_results": {"notes": ["The mean ε₁ first rises through zero at 1.71 eV, but with an ε₂ of 16 that is too damped to count as a plasmon. The lowest zero that is sharp, or has little loss, is the plasmon at 19.97 eV.", "Up to 8 eV, the mean ε₂ of the transitions between bands has local peaks of 44 at 0.5 eV and 17 at 7.4 eV. It is already over 1 at 0.3 eV, the lowest energy that is looked at, so no onset is given. A clear window, in which it stays under 1 just above the plasmon, is looked for only where the plasmon lies under 5 eV.", "Between 0.5 and 5 eV, a small sphere of it in water absorbs with its most prominent peak at 4.52 eV, where its cross-section for each volume is 49 μm² per μm³ and ε is 1.3 + 6.0i. The sphere's plasmon needs ε₁ near −3.5 and a small ε₂.", "The remaining notes are on the crystal's structure and ground state.", "Another structure of this formula, one from Alexandria in space group Pmmm, lies 54 meV per atom below the crystal."]}, "run_times": {"this_property": ["r²SCAN single point with independent-particle optics (4 atoms, 11×11×11 k-mesh, 53 bands, k·p interpolation between the k-points): 36 s on 4 vCPUs (Intel Xeon)."]}}